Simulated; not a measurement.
{"formula": "HfO2", "crystal": "monoclinic HfO2", "space_group": "P2_1/c", "property": "how much a point defect lowers the lattice thermal conductivity", "of": {"defect": "Mn on Hf's site", "site": "4e (0.2237, 0.0417, 0.2922)", "charge": -2, "unpaired_electrons": 5, "guest's_distance_from_that_site_in_r²SCAN_Å": 0.06, "masses_amu": {"Mn": 54.9, "Hf": 178.5}, "1e20_per_cm3_as_percent_of_the_atoms": 0.11}, "series": ["Defects on Hf's site in monoclinic HfO2, at a charge of −2, as scatterers of heat", "Mn on Hf's site in monoclinic HfO2, at each charge, as a scatterer of heat", "Mn on Hf's site in different crystals, at a charge of −2, as a scatterer of heat"], "method": {"programs": "VASP 6.6.1 for the forces, phono3py 4.13 for three-phonon scattering and the Boltzmann equation, FourPhonon 1.3 for four-phonon scattering, and our own scripts for the sum over the three lowest branches, isotope scattering (by Tamura's formula), relaxations, force constants and T-matrix", "steps": ["The defect's spin and starting structure were taken from a separate search of ours in VASP, among several structures. By that search's energies in r²SCAN, set against HSE06's band edges, this is its stable charge for Fermi levels from 3 to 5.68 eV above the valence-band top, in a gap of 5.68 eV.", "It was relaxed in r²SCAN in supercells of 72 and 144 sites, and from r²SCAN's structure in HSE06 and in PBEsol in 72, each at that method's own lattice constants, in a uniform background charge, with its spin held. Its distances and stretching constants are given for the large supercell in r²SCAN, and for the small one in the other two. ", "In each of those, force constants were calculated for the guest and its first neighbours, and for any far-moved or spin-bearing atoms and their neighbours, by moves of ±0.02 Å, with symmetry used for equivalent atoms. In r²SCAN's small supercell that was done for the nearest 14 atoms, out to about the second neighbours, and every method takes the outer ones' part from there. HSE06 and PBEsol take the change from the small supercell to the large one from r²SCAN. Further out, to about 9 Å, the change in the force constants comes from the defect's strain and the pure crystal's third-order constants.", "Each phonon's rate of scattering is the T-matrix's, which holds to all orders for one defect in an endless crystal (after Mingo and others, 2010). It's averaged over the defect's orientations, multiplied by the concentration, and added to the phonon's other rates. A rate that is given for a frequency is a weighted mean over the phonons within about 12% of it, each scaled to it as the fourth power (or within about 20% and as the square, for the pure crystal's). So near a sharp resonance it can be far from the rate at that very frequency. Mass and bonds interfere, so their separate parts don't add up to the whole. A resonance here is a frequency at which one scattering channel's phase shift rises through an odd multiple of π/2, where that channel scatters as strongly as it can. It may be sharp or very broad, and is counted only if the shift goes on by at least 0.1π before it falls back. The shifts are found with the crystal's spectrum smoothed over about 0.2% of its highest frequency, so a resonance that needs a sharper feature of that spectrum, such as a flat band's edge, isn't counted. In 200 tests on coarser grids of frequencies and wavevectors, 96% gave the same result within 3%. In the others the lowest resonance moved by up to 60%, or was found on only one grid.", "The pure crystal was relaxed in each method, at 0 K and with no thermal expansion. HSE06's was relaxed in r²SCAN with the hybrid's change in the forces and stress added, as found in a supercell of 72 atoms.", "Its harmonic force constants come from moving each atom by ±0.02 Å, in r²SCAN in a supercell of 144 atoms. HSE06's and PBEsol's are those, plus the method's own difference from r²SCAN in 72 atoms. Each supercell has one k-point, away from Γ, and a cutoff of 420 eV. The dipoles' long-range part has VASP's Born charges in PBEsol, and the electronic permittivity in r²SCAN from our DFT code. It's multiplied by 1.03 in HSE06 and 0.92 in PBEsol, as fitted to their distant force constants.", "Its third- and fourth-order constants were fitted to the forces in small, randomly shaken supercells, in r²SCAN and in PBEsol. HSE06 has no fit of its own. It takes r²SCAN's, with the third order multiplied by 1.02, the ratio of the two methods' cubic forces in one shaken supercell.", "The conductivity is the lattice's alone, with three-phonon, four-phonon and natural isotope scattering, and is a mean over directions unless one is named. Relaxation times were summed over a mesh of 2,197 wavevectors, except in the three lowest branches, which our own script summed over 6,000 distinct ones that crowd towards Γ. There the three- and four-phonon rates are interpolated, with the three-phonon ones near Γ calculated on meshes two and four times as fine. For longer waves than were calculated, both are taken to fall as the square of the frequency. What the full solution of the Boltzmann equation adds to the relaxation times' result was taken from a mesh of 125 wavevectors, and the tunnelling between branches was added."], "known_error": "This method missed our pass mark against measurements at 300 K. For 11 impurities that give few free carriers, r²SCAN's added thermal resistivity is typically off by a factor of 1.6, either way, where the mark was 1.5. The worst three are off by 2.5 to 3, and the conductivity itself typically by 22%. Of 21 pairs of their samples that differ clearly, 15 are in the right order. A twelfth impurity gave no result. No oxide is in that check. It's much worse for dopants that give free carriers. For five in Si, 3C-SiC and GaN, the measured added resistivity is typically four times r²SCAN's, and can be far more, probably because the carriers' own scattering is left out. So these values aren't those of a crystal with that many free carriers. The change in the force constants is cut off beyond the nearest atoms, in every method alike. Against r²SCAN's own forces for a frozen sound wave, on ten dopants, that put the bonds' part of the scattering off by about 10% in the middle of the acoustic band, and by a typical factor of 1.5 (2.7 at worst) at the lowest frequencies tested, either way. Against published calculations of 12 defects, r²SCAN's added resistivity is within 40% for nine. For three shallow dopants it's about two to four times smaller than theirs, which we haven't explained."}, "results": {"r²SCAN": {"mean_conductivity_at_300_K_without_free_carriers_W_per_m_K": {"pure": 13.1, "1e17 per cm³": 13.1, "1e18 per cm³": 13.1, "1e19 per cm³": 12.9, "1e20 per cm³": 11.5, "1e21 per cm³": 6.82}, "defects_per_cm3_that_lower_it_by": {"a tenth": 7.8e+19, "half": "over 1e21"}, "with_1e20_defects_per_cm3": {"fall_at_300_K_percent": 12, "added_thermal_resistivity_at_300_K_m_K_per_kW": 11, "conductivity_at_300_K_with_part_of_the_scattering_W_per_m_K": {"the change of mass alone": 12.4, "the change of the bonds alone": 10.6}, "other_conductivities_W_per_m_K": {"along a, at 300 K": {"pure": 13.1, "with_defects": 11.5}, "along b, at 300 K": {"pure": 14.9, "with_defects": 13.1}, "across a and b, at 300 K": {"pure": 11.2, "with_defects": 9.93}, "at 200 K": {"pure": 21.7, "with_defects": 17.4}, "at 400 K": {"pure": 9.51, "with_defects": 8.7}, "at 600 K": {"pure": 6.32, "with_defects": 5.99}, "with boundaries that limit free paths to 20 nm, at 300 K": {"pure": 5.41, "with_defects": 4.9}, "with boundaries that limit free paths to 100 nm, at 300 K": {"pure": 8.42, "with_defects": 7.36}, "with boundaries that limit free paths to 1000 nm, at 300 K": {"pure": 11.4, "with_defects": 9.86}}, "below_which_half_of_the_heat_is_carried_by_relaxation_times_at_300_K": {"frequency_THz": {"pure": 2.3}, "free_path_nm": {"pure": 41}}, "mean_scattering_rates_of_phonons_at_300_K_per_ns": {"1.5 THz": {"by_the_defects": 3.3, "by_their_mass_alone": 0.51, "by_their_bonds_alone": 3.8, "in_the_pure_crystal": 40}, "2 THz": {"by_the_defects": 10, "by_their_mass_alone": 1.6, "by_their_bonds_alone": 21, "in_the_pure_crystal": 61}, "3 THz": {"by_the_defects": 36, "by_their_mass_alone": 10, "by_their_bonds_alone": 80, "in_the_pure_crystal": 120}, "4 THz": {"by_the_defects": 58, "by_their_mass_alone": 34, "by_their_bonds_alone": 61, "in_the_pure_crystal": 180}, "6 THz": {"by_the_defects": 49, "by_their_mass_alone": 48, "by_their_bonds_alone": 82, "in_the_pure_crystal": 330}, "8 THz": {"by_the_defects": 90, "by_their_mass_alone": 31, "by_their_bonds_alone": 87, "in_the_pure_crystal": 670}}}, "lowest_resonance": {"frequency_THz": 4.3}, "the_guest's_neighbours": [{"to": "1 O", "distance_Å": 2.08, "stretching_constant_eV_per_Å2": 3.9}, {"to": "1 O", "distance_Å": 2.1, "stretching_constant_eV_per_Å2": 3.1}, {"to": "1 O", "stretching_constant_eV_per_Å2": 1.1}, {"to": "1 O", "distance_Å": 2.23, "stretching_constant_eV_per_Å2": 1.0}, {"to": "1 O", "distance_Å": 2.31, "stretching_constant_eV_per_Å2": -0.2}, {"to": "1 O", "distance_Å": 2.33, "stretching_constant_eV_per_Å2": -0.1}, {"to": "1 O", "distance_Å": 2.41, "stretching_constant_eV_per_Å2": -0.6}], "Hf's_neighbours_in_the_pure_crystal": [{"to": "1 O", "distance_Å": 2.03, "stretching_constant_eV_per_Å2": 7.6}, {"to": "1 O", "distance_Å": 2.04, "stretching_constant_eV_per_Å2": 6.7}, {"to": "2 O", "distance_Å": 2.13, "stretching_constant_eV_per_Å2": 4.0}, {"to": "1 O", "distance_Å": 2.15, "stretching_constant_eV_per_Å2": 3.6}, {"to": "1 O", "distance_Å": 2.22, "stretching_constant_eV_per_Å2": 0.2}, {"to": "1 O", "distance_Å": 2.24, "stretching_constant_eV_per_Å2": 1.1}], "principal_stiffnesses_against_moving_that_atom_alone_eV_per_Å2": {"Mn": [7.2, 9.4, 10.3], "Hf in the pure crystal": [23.6, 24.7, 25.1]}}, "HSE06": {"mean_conductivity_at_300_K_without_free_carriers_W_per_m_K": {"pure": 13.0, "1e17 per cm³": 13.0, "1e18 per cm³": 13.0, "1e19 per cm³": 12.9, "1e20 per cm³": 11.5, "1e21 per cm³": 6.88}, "defects_per_cm3_that_lower_it_by": {"a tenth": 8.1e+19, "half": "over 1e21"}, "with_1e20_defects_per_cm3": {"fall_at_300_K_percent": 12, "added_thermal_resistivity_at_300_K_m_K_per_kW": 10, "conductivity_at_300_K_with_part_of_the_scattering_W_per_m_K": {"the change of mass alone": 12.4, "the change of the bonds alone": 10.6}, "other_conductivities_W_per_m_K": {"along a, at 300 K": {"pure": 13.2, "with_defects": 11.6}, "along b, at 300 K": {"pure": 14.6, "with_defects": 12.8}, "across a and b, at 300 K": {"pure": 11.4, "with_defects": 10.1}, "at 200 K": {"pure": 21.7, "with_defects": 17.4}, "at 400 K": {"pure": 9.49, "with_defects": 8.7}, "at 600 K": {"pure": 6.31, "with_defects": 6.0}, "with boundaries that limit free paths to 20 nm, at 300 K": {"pure": 5.4, "with_defects": 4.9}, "with boundaries that limit free paths to 100 nm, at 300 K": {"pure": 8.4, "with_defects": 7.37}, "with boundaries that limit free paths to 1000 nm, at 300 K": {"pure": 11.3, "with_defects": 9.88}}, "below_which_half_of_the_heat_is_carried_by_relaxation_times_at_300_K": {"frequency_THz": {"pure": 2.3}, "free_path_nm": {"pure": 41}}, "mean_scattering_rates_of_phonons_at_300_K_per_ns": {"1.5 THz": {"by_the_defects": 3.1, "by_their_mass_alone": 0.5, "by_their_bonds_alone": 3.6, "in_the_pure_crystal": 40}, "2 THz": {"by_the_defects": 9.6, "by_their_mass_alone": 1.6, "by_their_bonds_alone": 22, "in_the_pure_crystal": 61}, "3 THz": {"by_the_defects": 35, "by_their_mass_alone": 9.9, "by_their_bonds_alone": 81, "in_the_pure_crystal": 120}, "4 THz": {"by_the_defects": 56, "by_their_mass_alone": 33, "by_their_bonds_alone": 60, "in_the_pure_crystal": 190}, "6 THz": {"by_the_defects": 48, "by_their_mass_alone": 47, "by_their_bonds_alone": 83, "in_the_pure_crystal": 330}, "8 THz": {"by_the_defects": 90, "by_their_mass_alone": 31, "by_their_bonds_alone": 86, "in_the_pure_crystal": 670}}}, "lowest_resonance": {"frequency_THz": 4.3}, "the_guest's_neighbours": [{"to": "1 O", "distance_Å": 2.08, "stretching_constant_eV_per_Å2": 3.9}, {"to": "1 O", "distance_Å": 2.1, "stretching_constant_eV_per_Å2": 3.1}, {"to": "1 O"}, {"to": "1 O", "distance_Å": 2.23, "stretching_constant_eV_per_Å2": 1.1}, {"to": "1 O", "distance_Å": 2.32, "stretching_constant_eV_per_Å2": -0.3}, {"to": "1 O", "distance_Å": 2.32, "stretching_constant_eV_per_Å2": -0.1}, {"to": "1 O", "distance_Å": 2.42, "stretching_constant_eV_per_Å2": -0.7}], "Hf's_neighbours_in_the_pure_crystal": [{"to": "1 O", "distance_Å": 2.03, "stretching_constant_eV_per_Å2": 7.2}, {"to": "1 O", "distance_Å": 2.04, "stretching_constant_eV_per_Å2": 6.5}, {"to": "2 O", "distance_Å": 2.12, "stretching_constant_eV_per_Å2": 4.0}, {"to": "1 O", "distance_Å": 2.15, "stretching_constant_eV_per_Å2": 3.6}, {"to": "1 O", "distance_Å": 2.22, "stretching_constant_eV_per_Å2": -0.2}, {"to": "1 O", "distance_Å": 2.23, "stretching_constant_eV_per_Å2": 1.0}], "principal_stiffnesses_against_moving_that_atom_alone_eV_per_Å2": {"Mn": [7.3, 9.4, 10.4], "Hf in the pure crystal": [24.0, 25.2, 25.5]}}, "PBEsol": {"mean_conductivity_at_300_K_without_free_carriers_W_per_m_K": {"pure": 13.2, "1e17 per cm³": 13.2, "1e18 per cm³": 13.2, "1e19 per cm³": 13.0, "1e20 per cm³": 11.4, "1e21 per cm³": 6.45}, "defects_per_cm3_that_lower_it_by": {"a tenth": 6.5e+19, "half": 9.3e+20}, "with_1e20_defects_per_cm3": {"fall_at_300_K_percent": 14, "added_thermal_resistivity_at_300_K_m_K_per_kW": 12, "conductivity_at_300_K_with_part_of_the_scattering_W_per_m_K": {"the change of mass alone": 12.5, "the change of the bonds alone": 10.3}, "other_conductivities_W_per_m_K": {"along a, at 300 K": {"pure": 13.0, "with_defects": 11.2}, "along b, at 300 K": {"pure": 15.4, "with_defects": 13.1}, "across a and b, at 300 K": {"pure": 11.3, "with_defects": 9.77}, "at 200 K": {"pure": 22.2, "with_defects": 17.2}, "at 400 K": {"pure": 9.56, "with_defects": 8.6}, "at 600 K": {"pure": 6.33, "with_defects": 5.95}, "with boundaries that limit free paths to 20 nm, at 300 K": {"pure": 5.37, "with_defects": 4.81}, "with boundaries that limit free paths to 100 nm, at 300 K": {"pure": 8.44, "with_defects": 7.24}, "with boundaries that limit free paths to 1000 nm, at 300 K": {"pure": 11.4, "with_defects": 9.69}}, "below_which_half_of_the_heat_is_carried_by_relaxation_times_at_300_K": {"frequency_THz": {"pure": 2.3}, "free_path_nm": {"pure": 42}}, "mean_scattering_rates_of_phonons_at_300_K_per_ns": {"1.5 THz": {"by_the_defects": 4.5, "by_their_mass_alone": 0.53, "by_their_bonds_alone": 5.7, "in_the_pure_crystal": 40}, "2 THz": {"by_the_defects": 15, "by_their_mass_alone": 1.7, "by_their_bonds_alone": 42, "in_the_pure_crystal": 60}, "3 THz": {"by_the_defects": 43, "by_their_mass_alone": 9.8, "by_their_bonds_alone": 87, "in_the_pure_crystal": 120}, "4 THz": {"by_the_defects": 56, "by_their_mass_alone": 34, "by_their_bonds_alone": 62, "in_the_pure_crystal": 180}, "6 THz": {"by_the_defects": 51, "by_their_mass_alone": 49, "by_their_bonds_alone": 83, "in_the_pure_crystal": 320}, "8 THz": {"by_the_defects": 93, "by_their_mass_alone": 35, "by_their_bonds_alone": 92, "in_the_pure_crystal": 670}}}, "lowest_resonance": {"frequency_THz": 7.3}, "the_guest's_neighbours": [{"to": "1 O", "distance_Å": 2.05, "stretching_constant_eV_per_Å2": 3.7}, {"to": "1 O", "distance_Å": 2.07, "stretching_constant_eV_per_Å2": 2.9}, {"to": "1 O", "stretching_constant_eV_per_Å2": 0.9}, {"to": "1 O", "distance_Å": 2.22, "stretching_constant_eV_per_Å2": 0.9}, {"to": "1 O", "distance_Å": 2.3, "stretching_constant_eV_per_Å2": -0.4}, {"to": "1 O", "distance_Å": 2.33, "stretching_constant_eV_per_Å2": -0.2}, {"to": "1 O", "distance_Å": 2.4, "stretching_constant_eV_per_Å2": -0.5}], "Hf's_neighbours_in_the_pure_crystal": [{"to": "1 O", "distance_Å": 2.03, "stretching_constant_eV_per_Å2": 7.2}, {"to": "1 O", "distance_Å": 2.04, "stretching_constant_eV_per_Å2": 6.7}, {"to": "2 O", "distance_Å": 2.13, "stretching_constant_eV_per_Å2": 4.1}, {"to": "1 O", "distance_Å": 2.15, "stretching_constant_eV_per_Å2": 3.5}, {"to": "1 O", "distance_Å": 2.22, "stretching_constant_eV_per_Å2": 0.3}, {"to": "1 O", "distance_Å": 2.22, "stretching_constant_eV_per_Å2": 1.7}], "principal_stiffnesses_against_moving_that_atom_alone_eV_per_Å2": {"Mn": [6.3, 8.3, 9.3], "Hf in the pure crystal": [23.0, 24.4, 24.5]}}}, "structure": {"host": {"cell_in_Å": {"r²SCAN": {"a": 5.09, "b": 5.158, "c": 5.266, "β": 99.473}, "HSE06": {"a": 5.091, "b": 5.147, "c": 5.263, "β": 99.523}, "PBEsol": {"a": 5.075, "b": 5.156, "c": 5.243, "β": 99.625}}, "sites_in_r²SCAN": [["Hf", "4e", 0.2237, 0.0417, 0.2922], ["O", "4e", 0.0523, 0.7422, 0.5209], ["O", "4e", 0.4295, 0.1655, 0.6568]], "starting_structure": "a measured one from the Crystallography Open Database"}, "the_guest's_place_in_r²SCAN_as_fractions_of_the_cell": [0.232, 0.033, 0.291], "nearby_atoms_in_r²SCAN_in_Å_from_the_guest_with_x_along_a_and_y_in_the_plane_of_a_and_b": [["Mn", 0.0, 0.0, 0.0], ["O", 1.77, -1.04, 0.29], ["O", 1.11, 1.63, -0.71], ["O", -0.72, -1.47, -1.47], ["O", 0.7, 0.69, 2.01], ["O", -1.18, -1.57, 1.22], ["O", -1.7, 1.21, 1.05], ["O", -1.26, 1.15, -1.7], ["Hf", 2.37, -0.38, 2.14], ["Hf", -2.22, -2.51, -0.43], ["Hf", 0.39, 2.17, -2.56], ["Hf", -0.47, 2.16, 2.58], ["Hf", -2.64, -0.37, 2.14], ["Hf", -2.21, 2.57, -0.42]]}, "notes": {"on all the methods": ["These values are for this defect alone, spread at random, with no clusters or precipitates. The higher concentrations may be far more than the crystal can dissolve.", "A charged defect comes with free carriers or with other defects that balance its charge, and their own scattering is left out, as is any heat that carriers conduct. For a shallow dopant, the free carriers can scatter more than the dopant does.", "The charge's pull on the ions is included only within the supercell. In 16 tests in r²SCAN, carrying it on to 11 Å by Coulomb's law typically raised the added resistivity by about 10% (from −4 to +21%), so it's probably a little low here, unless other charges screen that pull. The rates at the lowest frequencies typically rose by half, and at most nearly threefold, while some others fell. In 56 more tests it moved the lowest resonance by over 10% in about a tenth, and at most by a factor of two.", "Scattering by the defect's spin, or by its hopping between equivalent distortions, is left out.", "Spin–orbit coupling is left out.", "In r²SCAN, the added resistivity at 1e20 per cm³ changes by 0.75% without the finest mesh of wavevectors, by relaxation times, and by 0.33% if the second neighbours' own force constants come from the strain alone.", "One of the pure crystal's shear moduli can be found from its long waves in two ways, which elasticity requires to agree. As speeds of sound, they differ by 9% in r²SCAN, probably from errors in the supercell's most distant force constants. ", "The fit of r²SCAN's third-order constants leaves 9.4% of the cubic forces unexplained, against 3 to 6% in most of our crystals, so the pure crystal's scattering is less sure.", "The pure crystal's own force constants and scattering rates were calculated once beforehand, in 731 core-hours, which the runs below leave out.", "VASP prints its BRMIX warning once in a charged cell's first, rough run, since that starts from neutral atoms' density. That one is harmless."]}, "run_times": ["r²SCAN relaxation in VASP, 2 runs (72 atoms): 1,276 to 1,845 s each on 16 vCPUs (AMD EPYC).", "r²SCAN force constants in VASP, 7 runs (72 atoms): 1,288 to 5,379 s each on 16 vCPUs (AMD EPYC, Intel Xeon).", "the change in the force constants, and the supercell's stability, 4 runs: 1 to 2 s each on 4 vCPUs (AMD EPYC, Intel Xeon).", "r²SCAN relaxation in VASP, 2 runs (144 atoms): 1,280 to 3,506 s each on 32 vCPUs (AMD EPYC).", "r²SCAN force constants in VASP, 8 runs (144 atoms): 2,492 to 4,332 s each on 32 vCPUs (AMD EPYC, Intel Xeon).", "the T-matrix, and the Boltzmann equation in phono3py, 3 runs: 123 to 689 s each on 16 vCPUs (AMD EPYC, Intel Xeon).", "the scattering's phase shifts, for any resonances, 3 runs: 56 to 63 s each on 16 vCPUs (AMD EPYC).", "HSE06 relaxation in VASP (72 atoms): 1,147 s on 32 vCPUs (Intel Xeon).", "HSE06 single point, with the orbitals' phases, in VASP (72 atoms): 602 s on 32 vCPUs (AMD EPYC).", "HSE06 force constants in VASP, 8 runs (72 atoms): 2,008 to 3,341 s each on 32 vCPUs (AMD EPYC, Intel Xeon).", "PBEsol relaxation in VASP (72 atoms): 295 s on 16 vCPUs (AMD EPYC).", "PBEsol force constants in VASP, 2 runs (72 atoms): 603 to 2,796 s each on 16 vCPUs (AMD EPYC, Intel Xeon)."]}